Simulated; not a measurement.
{"formula": "Mg2Rh6C", "space_group": "Fm-3m", "property": "optical response and colour of a metal", "method": {"name": "r²SCAN", "program": "dft", "known_error": "In our tests on 21 metals, its reflectance near 633 nm missed the measured one by 4 percentage points in the median, but by 19 to 28 in copper, TiN and AuAl₂, and in an earlier test by 38 in VN."}, "notes": ["The spectrum is that of independent particles, without local fields or spin–orbit coupling. The free electrons' damping isn't calculated, but taken as 0.1 eV. The transitions between bands are smeared by 0.1 eV, and their lifetimes, which would smooth peaks and dips, are left out.", "A reflectance is a flat surface's at normal incidence, and the colour is that of its mirror reflection in daylight. They and ε are means over polarisations. The film is free-standing and has that mean ε, and the sunlight is AM1.5G. The sphere is far smaller than the wavelength, and a value for a range is a mean over photon energy.", "The lowest plasmon is taken as the first energy at which ε₁ rises through zero with an ε₂ under 2, or under 5 if that zero is sharp. The strongest peak of energy loss can lie far higher. Over 8 eV ε₁ often grazes zero, so the plasmon can be many eV wide, and another zero could have counted. Its energy hasn't been tested against measurement."], "structure": {"cell": {"a": 7.86}, "sites": [["Mg", "8c", 0.25, 0.25, 0.25], ["Rh", "24e", 0.2567, 0, 0], ["C", "4a", 0, 0, 0]], "relaxed_in": "r²SCAN", "starting_structure": "a calculated one from the Alexandria database"}, "values": {"unscreened_plasma_energy_of_free_electrons_eV": 4.73, "lowest_plasmon_eV": 16.9, "interband_onset_eV": null, "reflectance_percent": {"450 nm": 54, "550 nm": 55, "633 nm": 69, "650 nm": 71}, "permittivity_at_633_nm": {"ε1": -11, "ε2": 13}, "interband_ε2": {"0.5 eV": 119, "0.75 eV": 96, "1 eV": 63, "1.25 eV": 33, "1.5 eV": 24, "2 eV": 12, "3 eV": 12, "5 eV": 5.6}, "plasmonic_quality_−ε1/ε2_at_633_nm": 0.9, "colour_CIELAB": {"L*": 81, "a*": 5, "b*": 4, "C*": 6}, "sunlight_absorbed_by_an_opaque_piece_percent": 30, "daylight_through_a_10_nm_film_percent": 30, "absorption_of_a_small_sphere_in_water_um2_per_um3": {"400 to 700 nm": 18, "700 to 1350 nm": 3.0}, "mean_interband_ε2_from_800_to_2500_nm": 64}, "ground_state": {"method": "r²SCAN", "program": "dft", "energy_above_hull_meV_per_atom": 0, "magnetic_order": "none"}, "notes_on_the_results": {"notes": ["The mean ε₁ first rises through zero at 5.03 eV, but with an ε₂ of 5.6 that is too damped to count as a plasmon. The lowest zero that is sharp, or has little loss, is the plasmon at 16.90 eV.", "Up to 8 eV, the mean ε₂ of the transitions between bands has a local peak of 8.3 at 5.4 eV. It is already over 1 at 0.3 eV, the lowest energy that is looked at, so no onset is given. A clear window, in which it stays under 1 just above the plasmon, is looked for only where the plasmon lies under 5 eV.", "Between 0.5 and 5 eV, a small sphere of it in water absorbs with its most prominent peak at 4.32 eV, where its cross-section for each volume is 78 μm² per μm³ and ε is −2.2 + 5.6i. The sphere's plasmon needs ε₁ near −3.5 and a small ε₂."]}, "run_times": {"this_property": ["r²SCAN single point with independent-particle optics (9 atoms, 8×8×8 k-mesh, 69 empty bands): 2.9 min on 4 vCPUs (AMD EPYC)."]}}